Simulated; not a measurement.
{"material": "ScCu₂Ga on Ga₂AsP(110)", "family": "metallic compounds on III–V and II–VI semiconductors", "design": {"semiconductor": "Ga2AsP", "face": "(110)", "contact": "ScCu2Ga"}, "name": "ScCu₂Ga on Ga₂AsP(110)", "semiconductor": "Ga2AsP", "semiconductor_face": "(110)", "contact": "ScCu2Ga", "contact_structure": "relaxed from COD 1524876", "contact_space_group": "Fm-3m", "spin": "none, so any magnetic order is left out", "terminating_element": null, "segregated_element": null, "method": "Periodic cells of alternating semiconductor and contact, each with two interfaces and its own orientation of the contact, which takes the strain. The learned potential PET-MAD chose each cell's endings and arrangement. Our DFT code then relaxed all but the semiconductor's middle in r²SCAN (PAW, 480 eV). A barrier joins r²SCAN's Fermi level to the bulk's HSE06 band edges through the electrostatic potential in that middle, with spin–orbit coupling in the valence edge. It and the interface energy are means of the cell's two interfaces. The interface energy is against the bulk semiconductor and the strained contact, whose strain energy is the learned potential's, at the chemical potentials given, which are in the middle of any range that is left free, and against the pure element for any added atoms. That with no reservoir has each cell at the potentials that favour it least, of those that the two crystals allow with the difference between the two mixed elements held as given. A relaxation has settled once its forces are under 0.12 eV/Å and the next step promises under 0.03 eV, or once they are under 0.35 eV/Å and two steps have gained under 0.03 eV.", "check_against_measurements": {"summary": "This method failed its comparison with measurements on such contacts. Against 47 published barriers of cleanly laid contacts on III–V crystals, nearly all pure metals and two on an antimony-covered face, it was 0.30 eV off (root mean square), and 0.19 eV too low on average. The difference between two contacts on one crystal was 0.22 eV off, which is worse than the 0.17 eV of predicting none, though the difference between two semiconductors under one metal did beat that. These compounds, the ordered alloys and interface energies are unchecked. So these values are this method's, and aren't known to be a real contact's.", "properties": {}}, "notes": ["arsenic's chemical potential is against its layers as r²SCAN relaxed them, which lie much further apart than in grey arsenic", "every interface is clean and at 0 K; the search lets the outer 3 to 4 Å of each crystal mix, which for a reactive metal can take up most or all of the contact, as that may be only 11 Å thick", "the search is short and can miss the lowest arrangement, and the barriers have no image lowering or band bending", "the k-mesh is shifted to leave out the zone's centre, so states at a band's very edge aren't sampled; a negative barrier means that the Fermi level lies in the band, and its size is rough", "VASP supplied the band edges' small steps from the k-mesh to the true extrema, and the spin–orbit shift", "the two mixed elements' chemical potentials differ as the energies of formation of GaAs and GaP do, or as nearly as the contact allows", "Ga₂AsP is an ordered crystal, which stands for the alloy with equal parts"], "caution": "Some of these results are doubtful; see the notes after them.", "electron_barrier_eV": 0.79, "hole_barrier_eV": 1.02, "hse06_band_gap_eV": 1.81, "interface_energy_J_per_m2": 0.14, "interface_energy_with_no_reservoir_J_per_m2": 0.81, "values_are": "means over the cells", "cells_without_a_result": 0, "barrier_standard_error_eV": 0.1, "barrier_standard_error_is": "from the 0.14 eV by which such a contact's cells usually scatter", "chemical_potentials_against_the_elements_eV": {"Ga": -0.44, "As": -0.44, "P": -0.59, "Sc": -0.6, "Cu": -0.3}, "cells": [{"contact_face": "(100)", "contact_strains_percent": [1.4, -4.4], "area_angstrom2": 109.3, "formula": "As35Cu48Ga100P39Sc33", "electron_barrier_eV": 0.74, "hole_barrier_eV": 1.07, "interface_energy_J_per_m2": 0.22, "rough_electron_barriers_at_the_semiconductors_upper_and_lower_faces_from_the_field_in_its_middle_eV": [0.66, 0.82], "k_mesh": [4, 2, 1], "largest_force_eV_per_angstrom": 0.073, "relaxation_settled": true, "thickest_mixed_layer_angstrom": 1.9, "contact_atoms": 111, "contact_atoms_over_3.6_angstrom_from_the_semiconductors": 78, "structure_from_the_learned_potential": {"lattice_angstrom": [[-7.861, 5.561, 0.0], [-3.93, -11.122, 0.0], [-2.834, -2.941, 43.867]], "species": ["Ga", "Ga", "Ga", "Ga", "Ga", "Ga", "Sc", "Sc", "Sc", "Sc", "Sc", "Sc", "Cu", "Cu", "Cu", "Cu", "Cu", "Cu", "Cu", "Cu", "Cu", "Cu", "Cu", "Cu", "Ga", "Ga", "Sc", "Sc", "Ga", "Ga", "Sc", "Ga", "Ga", "Sc", "Sc", "P", "Sc", "P", "P", "P", "Sc", "P", "Ga", "Ga", "As", "Ga", "As", "As", "Ga", "Ga", "Ga", "As", "As", "Ga", "P", "Ga", "P", "Ga", "P", "P", "P", "Ga", "Ga", "Ga", "Ga", "Ga", "Ga", "Ga", "Ga", "As", "As", "As", "As", "As", "Ga", "P", "Ga", "P", "Ga", "P", "Ga", "P", "Ga", "P", "As", "Ga", "As", "Ga", "As", "Ga", "As", "Ga", "As", "Ga", "Ga", "P", "Ga", "P", "Ga", "P", "Ga", "P", "Ga", "P", "As", "Ga", "As", "Ga", "As", "Ga", "As", "Ga", "As", "Ga", "Ga", "P", "Ga", "P", "Ga", "P", "Ga", "P", "Ga", "P", "As", "Ga", "As", "Ga", "As", "Ga", "As", "Ga", "As", "Ga", "Ga", "P", "Ga", "P", "Ga", "P", "Ga", "P", "Ga", "P", "As", "As", "As", "As", "As", "Ga", "Ga", "Ga", "Ga", "Ga", "Ga", "Ga", "Ga", "P", "P", "Ga", "P", "Ga", "P", "P", "Ga", "As", "Ga", "As", "Ga", "As", "Ga", "Ga", "As", "As", "Sc", "Ga", "P", "P", "P", "Sc", "P", "Sc", "Ga", "Sc", "Ga", "Sc", "Sc", "Ga", "Ga", "Ga", "Ga", "Ga", "Sc", "Ga", "Sc", "Cu", "Cu", "Cu", "Cu", "Cu", "Cu", "Cu", "Cu", "Cu", "Cu", "Cu", "Cu", "Sc", "Sc", "Sc", "Sc", "Sc", "Sc", "Ga", "Ga", "Ga", "Ga", "Ga", "Ga", "Cu", "Cu", "Cu", "Cu", "Cu", "Cu", "Cu", "Cu", "Cu", "Cu", "Cu", "Cu", "Sc", "Sc", "Sc", "Sc", "Sc", "Sc", "Ga", "Ga", "Ga", "Ga", "Ga", "Ga", "Cu", "Cu", "Cu", "Cu", "Cu", "Cu", "Cu", "Cu", "Cu", "Cu", "Cu", "Cu"], "cartesian_positions_angstrom": [[-0.672, 0.128, -18.835], [-6.672, -7.301, -18.796], [-4.459, -1.735, -18.667], [-6.529, 1.994, -18.724], [-2.725, -5.425, -18.699], [-8.658, -3.482, -18.637], [-9.692, -6.385, -18.711], [-5.448, -4.629, -18.693], [-7.764, -0.575, -18.614], [-3.447, 1.029, -18.588], [-3.935, -8.112, -18.431], [-1.527, -2.687, -18.357], [-7.644, -5.41, -17.384], [-4.619, 2.899, -17.205], [-6.388, -2.526, -17.299], [-5.54, 0.021, -17.206], [-10.552, -4.476, -17.031], [-9.68, -1.731, -16.986], [-3.688, -3.346, -16.756], [-7.875, 4.468, -16.693], [-2.961, -0.834, -16.658], [-1.328, 1.159, -16.679], [-9.422, 0.721, -16.484], [-3.804, -5.952, -16.23], [-5.662, -4.465, -15.957], [-7.583, -0.886, -15.886], [-6.433, -7.231, -15.825], [-6.848, 2.04, -15.772], [-9.404, -6.428, -15.815], [-3.793, 1.227, -15.608], [-8.356, -3.632, -15.556], [-3.737, -8.309, -15.534], [-1.715, -2.543, -15.498], [-4.97, -1.467, -14.906], [-0.117, -0.017, -14.253], [-5.79, -9.177, -14.158], [-9.735, -1.175, -14.033], [-9.207, 1.446, -13.708], [-6.462, -4.108, -13.724], [-5.43, 1.331, -13.655], [-3.89, -4.364, -13.7], [-10.11, -3.812, -13.598], [-8.377, -5.671, -13.638], [-7.274, 0.003, -13.576], [-3.893, -1.6, -12.2], [-5.828, -8.234, -11.934], [-3.926, -6.634, -11.973], [-7.777, 4.181, -11.924], [-5.843, 2.667, -11.722], [-1.818, -2.86, -11.689], [-5.939, -2.861, -11.666], [-7.896, -6.933, -11.676], [-7.87, -1.37, -11.645], [-9.976, -2.699, -11.534], [-1.954, 1.386, -10.018], [-3.9, -0.063, -10.054], [-5.851, 1.314, -9.807], [-7.863, 5.568, -9.913], [-1.938, -4.163, -9.739], [-9.867, -4.147, -9.729], [-5.906, -4.184, -9.737], [-3.909, -5.48, -9.811], [-7.882, -5.468, -9.747], [-7.852, 0.08, -9.7], [-5.905, -8.438, -7.947], [-5.877, 2.711, -7.856], [-1.949, -2.805, -7.81], [-5.873, -2.796, -7.816], [-9.843, -2.803, -7.776], [-3.901, -1.371, -7.952], [-7.842, 4.172, -7.902], [-3.955, -6.964, -7.884], [-7.855, -6.97, -7.848], [-7.859, -1.401, -7.798], [-7.847, -5.52, -5.884], [-5.89, 1.384, -5.892], [-7.86, 0.063, -5.862], [-9.824, -4.191, -5.872], [-3.943, -5.527, -5.899], [-1.959, 1.387, -5.937], [-3.921, 0.04, -5.926], [-5.888, -4.17, -5.887], [-3.93, -11.092, -5.909], [-1.975, -4.176, -5.883], [-7.861, -6.951, -3.931], [-5.896, 2.732, -3.931], [-7.861, -1.39, -3.931], [-9.826, -2.83, -3.931], [-3.93, -6.951, -3.931], [-5.896, -8.391, -3.931], [-3.93, -1.39, -3.931], [-5.896, -2.83, -3.931], [-7.861, 4.171, -3.931], [-1.965, -2.83, -3.931], [-7.861, -5.512, -1.965], [-5.896, 1.39, -1.965], [-7.861, 0.049, -1.965], [-9.826, -4.171, -1.965], [-3.93, -5.512, -1.965], [-1.965, 1.39, -1.965], [-3.93, 0.049, -1.965], [-5.896, -4.171, -1.965], [-3.93, -11.073, -1.965], [-1.965, -4.171, -1.965], [-7.861, -6.951, 0.0], [-5.896, 2.732, 0.0], [-7.861, -1.39, 0.0], [-9.826, -2.83, 0.0], [-3.93, -6.951, 0.0], [-5.896, -8.391, 0.0], [-3.93, -1.39, 0.0], [-5.896, -2.83, 0.0], [-7.861, 4.171, 0.0], [-1.965, -2.83, 0.0], [-7.861, -5.512, 1.965], [-5.896, 1.39, 1.965], [-7.861, 0.049, 1.965], [-9.826, -4.171, 1.965], [-3.93, -5.512, 1.965], [-1.965, 1.39, 1.965], [-3.93, 0.049, 1.965], [-5.896, -4.171, 1.965], [-3.93, -11.073, 1.965], [-1.965, -4.171, 1.965], [-7.861, -6.951, 3.931], [-5.896, 2.732, 3.931], [-7.861, -1.39, 3.931], [-9.826, -2.83, 3.931], [-3.93, -6.951, 3.931], [-5.896, -8.391, 3.931], [-3.93, -1.39, 3.931], [-5.896, -2.83, 3.931], [-7.861, 4.171, 3.931], [-1.965, -2.83, 3.931], [-7.869, -5.509, 5.883], [-5.9, 1.378, 5.875], [-7.855, 0.025, 5.898], [-9.842, -4.179, 5.895], [-3.924, -5.514, 5.899], [-1.972, 1.376, 5.881], [-3.942, 0.039, 5.88], [-5.9, -4.184, 5.924], [-3.943, -11.092, 5.904], [-1.955, -4.187, 5.895], [-3.943, -1.421, 7.843], [-7.844, -6.952, 7.844], [-7.872, -1.423, 7.897], [-3.938, -6.938, 7.893], [-7.87, 4.166, 7.9], [-5.902, 2.757, 7.79], [-5.884, -8.387, 7.813], [-9.848, -2.834, 7.841], [-1.974, -2.839, 7.839], [-5.896, -2.851, 7.89], [-3.878, 0.033, 9.763], [-7.924, 0.087, 9.802], [-7.892, -5.554, 9.822], [-5.909, 1.336, 9.683], [-1.96, 1.386, 9.736], [-7.884, 5.584, 9.893], [-9.836, -4.203, 9.794], [-3.884, -5.596, 9.929], [-1.994, -4.148, 9.828], [-5.885, -4.17, 10.017], [-6.008, 2.697, 11.539], [-3.784, -1.262, 11.799], [-9.719, -2.918, 11.743], [-7.929, -7.018, 11.819], [-5.879, -2.449, 11.816], [-7.943, -1.22, 11.852], [-1.903, -2.835, 11.803], [-6.105, -8.744, 11.886], [-3.98, -7.158, 11.966], [-7.887, 4.298, 12.019], [-5.908, -5.399, 12.538], [-3.434, 0.508, 13.513], [-5.67, 1.476, 13.534], [-9.625, -4.253, 13.724], [-1.869, -4.191, 13.732], [-4.518, -10.162, 13.87], [-5.812, -3.309, 14.017], [-5.816, 4.225, 14.029], [-7.585, -0.008, 14.049], [-2.561, -6.717, 14.302], [-6.434, -7.147, 14.552], [-3.609, -2.982, 15.388], [-7.488, -4.648, 15.533], [-8.501, 2.025, 15.733], [-2.583, 0.062, 15.89], [-6.406, -1.867, 15.932], [-10.438, -3.702, 15.896], [-4.629, -5.681, 16.062], [-5.688, 1.054, 16.079], [-8.262, -7.481, 16.233], [-5.206, -8.491, 16.532], [-8.249, -0.39, 16.514], [-0.219, 0.077, 16.629], [-6.806, 3.534, 16.724], [-2.75, -7.042, 16.947], [-1.732, -1.935, 17.203], [-4.344, -1.06, 17.264], [-9.422, -5.513, 17.308], [-8.46, -2.802, 17.26], [-2.493, -4.607, 17.251], [-5.505, -3.791, 17.472], [-3.586, 1.76, 17.56], [-6.563, -6.358, 17.599], [-8.143, 1.733, 18.536], [-6.538, -1.706, 18.817], [-10.645, -3.623, 18.773], [-2.389, -0.017, 18.921], [-4.355, -5.74, 18.959], [-8.619, -7.465, 19.05], [-3.513, -2.842, 18.902], [-7.468, 4.647, 18.987], [-7.572, -4.568, 18.924], [-9.377, -0.952, 19.007], [-5.412, 0.869, 19.053], [-5.63, -8.341, 19.216], [-6.553, -6.405, 20.442], [-4.448, -10.148, 20.598], [-6.685, 2.692, 20.507], [-4.48, -0.973, 20.456], [-2.267, -4.55, 20.337], [-8.522, -2.854, 20.402], [-1.441, -2.072, 20.379], [-7.521, 0.079, 20.534], [-5.556, -3.715, 20.36], [-3.508, -7.549, 20.7], [-9.504, -5.388, 20.474], [-3.555, 1.777, 20.6], [-5.565, 0.919, 22.062], [-3.493, -2.849, 21.998], [-9.385, -0.979, 22.07], [-7.502, -4.638, 22.107], [-5.571, -8.315, 22.146], [-7.446, 4.631, 22.088], [-4.526, -5.538, 21.911], [-10.416, -3.731, 22.253], [-8.498, -7.385, 22.119], [-2.51, -0.089, 21.975], [-8.479, 1.843, 22.21], [-6.46, -1.913, 22.02], [-3.546, 1.693, 23.507], [-1.631, -1.711, 23.697], [-7.44, -0.126, 23.65], [-5.404, -3.849, 23.625], [-3.613, -7.262, 23.558], [-9.438, -5.53, 23.843], [-2.693, -4.762, 23.609], [-8.368, -2.813, 23.805], [-6.274, -6.372, 23.733], [-4.705, -10.299, 23.727], [-6.521, 2.825, 23.746], [-4.466, -0.945, 23.537]]}, "structure_relaxed_in_r2scan": {"lattice_angstrom": [[-7.861, 5.561, 0.0], [-3.93, -11.122, 0.0], [-2.841, -2.928, 43.861]], "species": ["Ga", "Ga", "Ga", "Ga", "Ga", "Ga", "Sc", "Sc", "Sc", "Sc", "Sc", "Sc", "Cu", "Cu", "Cu", "Cu", "Cu", "Cu", "Cu", "Cu", "Cu", "Cu", "Cu", "Cu", "Ga", "Ga", "Sc", "Sc", "Ga", "Ga", "Sc", "Ga", "Ga", "Sc", "Sc", "P", "Sc", "P", "P", "P", "Sc", "P", "Ga", "Ga", "As", "Ga", "As", "As", "Ga", "Ga", "Ga", "As", "As", "Ga", "P", "Ga", "P", "Ga", "P", "P", "P", "Ga", "Ga", "Ga", "Ga", "Ga", "Ga", "Ga", "Ga", "As", "As", "As", "As", "As", "Ga", "P", "Ga", "P", "Ga", "P", "Ga", "P", "Ga", "P", "As", "Ga", "As", "Ga", "As", "Ga", "As", "Ga", "As", "Ga", "Ga", "P", "Ga", "P", "Ga", "P", "Ga", "P", "Ga", "P", "As", "Ga", "As", "Ga", "As", "Ga", "As", "Ga", "As", "Ga", "Ga", "P", "Ga", "P", "Ga", "P", "Ga", "P", "Ga", "P", "As", "Ga", "As", "Ga", "As", "Ga", "As", "Ga", "As", "Ga", "Ga", "P", "Ga", "P", "Ga", "P", "Ga", "P", "Ga", "P", "As", "As", "As", "As", "As", "Ga", "Ga", "Ga", "Ga", "Ga", "Ga", "Ga", "Ga", "P", "P", "Ga", "P", "Ga", "P", "P", "Ga", "As", "Ga", "As", "Ga", "As", "Ga", "Ga", "As", "As", "Sc", "Ga", "P", "P", "P", "Sc", "P", "Sc", "Ga", "Sc", "Ga", "Sc", "Sc", "Ga", "Ga", "Ga", "Ga", "Ga", "Sc", "Ga", "Sc", "Cu", "Cu", "Cu", "Cu", "Cu", "Cu", "Cu", "Cu", "Cu", "Cu", "Cu", "Cu", "Sc", "Sc", "Sc", "Sc", "Sc", "Sc", "Ga", "Ga", "Ga", "Ga", "Ga", "Ga", "Cu", "Cu", "Cu", "Cu", "Cu", "Cu", "Cu", "Cu", "Cu", "Cu", "Cu", "Cu", "Sc", "Sc", "Sc", "Sc", "Sc", "Sc", "Ga", "Ga", "Ga", "Ga", "Ga", "Ga", "Cu", "Cu", "Cu", "Cu", "Cu", "Cu", "Cu", "Cu", "Cu", "Cu", "Cu", "Cu"], "cartesian_positions_angstrom": [[-0.655, 0.11, -18.838], [-6.676, -7.306, -18.8], [-4.455, -1.746, -18.673], [-6.526, 1.982, -18.729], [-2.715, -5.447, -18.736], [-8.632, -3.491, -18.635], [-9.681, -6.401, -18.707], [-5.452, -4.641, -18.666], [-7.728, -0.603, -18.628], [-3.441, 1.032, -18.561], [-3.906, -8.11, -18.424], [-1.557, -2.694, -18.362], [-7.638, -5.434, -17.368], [-4.646, 2.872, -17.164], [-6.364, -2.529, -17.29], [-5.512, 0.03, -17.183], [-10.529, -4.482, -17.04], [-9.647, -1.741, -16.993], [-3.707, -3.338, -16.727], [-7.888, 4.454, -16.687], [-2.957, -0.836, -16.654], [-1.294, 1.157, -16.695], [-9.397, 0.704, -16.535], [-3.791, -5.945, -16.274], [-5.67, -4.476, -15.939], [-7.549, -0.893, -15.89], [-6.394, -7.259, -15.849], [-6.874, 2.037, -15.728], [-9.432, -6.438, -15.817], [-3.777, 1.216, -15.571], [-8.344, -3.648, -15.56], [-3.718, -8.293, -15.554], [-1.747, -2.561, -15.472], [-4.963, -1.493, -14.884], [-0.137, -0.004, -14.278], [-5.797, -9.159, -14.131], [-9.73, -1.148, -14.09], [-9.191, 1.467, -13.668], [-6.444, -4.12, -13.718], [-5.404, 1.297, -13.634], [-3.859, -4.387, -13.746], [-10.14, -3.781, -13.607], [-8.42, -5.665, -13.649], [-7.277, -0.001, -13.576], [-3.921, -1.575, -12.146], [-5.832, -8.217, -11.929], [-3.933, -6.605, -11.953], [-7.802, 4.199, -11.92], [-5.862, 2.676, -11.739], [-1.848, -2.857, -11.689], [-5.929, -2.89, -11.667], [-7.911, -6.924, -11.676], [-7.859, -1.387, -11.646], [-9.983, -2.666, -11.547], [-1.965, 1.406, -9.994], [-3.909, -0.045, -10.067], [-5.865, 1.33, -9.801], [-7.87, 5.591, -9.923], [-1.945, -4.153, -9.722], [-9.872, -4.135, -9.734], [-5.916, -4.188, -9.715], [-3.916, -5.464, -9.807], [-7.894, -5.466, -9.76], [-7.86, 0.083, -9.723], [-5.912, -8.435, -7.946], [-5.886, 2.713, -7.862], [-1.956, -2.798, -7.809], [-5.878, -2.792, -7.818], [-9.846, -2.809, -7.784], [-3.91, -1.359, -7.947], [-7.846, 4.182, -7.9], [-3.957, -6.961, -7.879], [-7.866, -6.964, -7.846], [-7.866, -1.397, -7.803], [-7.85, -5.517, -5.893], [-5.893, 1.389, -5.886], [-7.862, 0.064, -5.875], [-9.826, -4.188, -5.866], [-3.94, -5.522, -5.906], [-1.963, 1.394, -5.924], [-3.924, 0.044, -5.934], [-5.888, -4.166, -5.88], [-3.932, -11.086, -5.916], [-1.974, -4.172, -5.876], [-7.861, -6.951, -3.931], [-5.896, 2.732, -3.931], [-7.861, -1.39, -3.931], [-9.826, -2.83, -3.931], [-3.93, -6.951, -3.931], [-5.896, -8.391, -3.931], [-3.93, -1.39, -3.931], [-5.896, -2.83, -3.931], [-7.861, 4.171, -3.931], [-1.965, -2.83, -3.931], [-7.861, -5.512, -1.965], [-5.896, 1.39, -1.965], [-7.861, 0.049, -1.965], [-9.826, -4.171, -1.965], [-3.93, -5.512, -1.965], [-1.965, 1.39, -1.965], [-3.93, 0.049, -1.965], [-5.896, -4.171, -1.965], [-3.93, -11.073, -1.965], [-1.965, -4.171, -1.965], [-7.861, -6.951, 0.0], [-5.896, 2.732, 0.0], [-7.861, -1.39, 0.0], [-9.826, -2.83, 0.0], [-3.93, -6.951, 0.0], [-5.896, -8.391, 0.0], [-3.93, -1.39, 0.0], [-5.896, -2.83, 0.0], [-7.861, 4.171, 0.0], [-1.965, -2.83, 0.0], [-7.861, -5.512, 1.965], [-5.896, 1.39, 1.965], [-7.861, 0.049, 1.965], [-9.826, -4.171, 1.965], [-3.93, -5.512, 1.965], [-1.965, 1.39, 1.965], [-3.93, 0.049, 1.965], [-5.896, -4.171, 1.965], [-3.93, -11.073, 1.965], [-1.965, -4.171, 1.965], [-7.861, -6.951, 3.931], [-5.896, 2.732, 3.931], [-7.861, -1.39, 3.931], [-9.826, -2.83, 3.931], [-3.93, -6.951, 3.931], [-5.896, -8.391, 3.931], [-3.93, -1.39, 3.931], [-5.896, -2.83, 3.931], [-7.861, 4.171, 3.931], [-1.965, -2.83, 3.931], [-7.862, -5.505, 5.891], [-5.9, 1.385, 5.872], [-7.857, 0.028, 5.911], [-9.836, -4.173, 5.893], [-3.926, -5.51, 5.905], [-1.968, 1.387, 5.878], [-3.937, 0.047, 5.888], [-5.897, -4.171, 5.916], [-3.939, -11.082, 5.911], [-1.957, -4.177, 5.891], [-3.946, -1.406, 7.836], [-7.845, -6.948, 7.841], [-7.868, -1.415, 7.89], [-3.934, -6.928, 7.884], [-7.87, 4.18, 7.897], [-5.904, 2.758, 7.798], [-5.88, -8.384, 7.826], [-9.841, -2.828, 7.853], [-1.976, -2.827, 7.844], [-5.897, -2.853, 7.912], [-3.876, 0.057, 9.766], [-7.919, 0.085, 9.813], [-7.879, -5.553, 9.833], [-5.911, 1.348, 9.684], [-1.952, 1.404, 9.748], [-7.872, 5.603, 9.901], [-9.818, -4.188, 9.801], [-3.883, -5.575, 9.926], [-1.986, -4.134, 9.817], [-5.884, -4.169, 9.987], [-6.014, 2.703, 11.55], [-3.816, -1.262, 11.776], [-9.712, -2.913, 11.775], [-7.922, -7.006, 11.794], [-5.89, -2.477, 11.806], [-7.937, -1.215, 11.864], [-1.911, -2.799, 11.785], [-6.099, -8.713, 11.92], [-3.965, -7.121, 11.903], [-7.885, 4.319, 12.014], [-5.902, -5.391, 12.633], [-3.435, 0.496, 13.513], [-5.67, 1.466, 13.528], [-9.622, -4.276, 13.713], [-1.904, -4.121, 13.721], [-4.511, -10.129, 13.917], [-5.845, -3.287, 14.033], [-5.784, 4.228, 14.038], [-7.634, 0.047, 14.048], [-2.651, -6.612, 14.322], [-6.36, -7.183, 14.571], [-3.622, -3.014, 15.398], [-7.46, -4.692, 15.541], [-8.508, 2.003, 15.761], [-2.594, 0.066, 15.913], [-6.389, -1.888, 15.954], [-10.414, -3.69, 15.867], [-4.634, -5.69, 16.082], [-5.696, 1.036, 16.067], [-8.253, -7.504, 16.223], [-5.188, -8.534, 16.557], [-8.285, -0.431, 16.468], [-0.214, 0.06, 16.626], [-6.804, 3.54, 16.712], [-2.737, -7.047, 16.948], [-1.75, -1.949, 17.211], [-4.337, -1.089, 17.256], [-9.428, -5.517, 17.267], [-8.468, -2.818, 17.267], [-2.488, -4.618, 17.279], [-5.496, -3.803, 17.483], [-3.594, 1.747, 17.56], [-6.55, -6.382, 17.599], [-8.157, 1.73, 18.55], [-6.531, -1.708, 18.795], [-10.621, -3.637, 18.78], [-2.402, -0.016, 18.924], [-4.355, -5.749, 18.964], [-8.618, -7.46, 19.022], [-3.525, -2.841, 18.917], [-7.468, 4.65, 18.979], [-7.572, -4.576, 18.917], [-9.368, -0.955, 19.019], [-5.424, 0.873, 19.066], [-5.631, -8.345, 19.233], [-6.57, -6.409, 20.423], [-4.432, -10.16, 20.595], [-6.681, 2.697, 20.506], [-4.491, -0.976, 20.464], [-2.262, -4.546, 20.329], [-8.51, -2.851, 20.408], [-1.453, -2.062, 20.373], [-7.516, 0.062, 20.544], [-5.556, -3.712, 20.346], [-3.488, -7.558, 20.703], [-9.488, -5.398, 20.48], [-3.569, 1.783, 20.6], [-5.562, 0.918, 22.073], [-3.49, -2.849, 21.995], [-9.396, -0.966, 22.084], [-7.49, -4.641, 22.1], [-5.563, -8.32, 22.118], [-7.452, 4.627, 22.088], [-4.54, -5.539, 21.909], [-10.394, -3.738, 22.238], [-8.51, -7.388, 22.105], [-2.515, -0.09, 21.968], [-8.476, 1.846, 22.191], [-6.456, -1.917, 22.012], [-3.535, 1.711, 23.495], [-1.618, -1.705, 23.701], [-7.434, -0.135, 23.639], [-5.42, -3.831, 23.614], [-3.62, -7.265, 23.552], [-9.429, -5.552, 23.824], [-2.718, -4.763, 23.625], [-8.336, -2.797, 23.79], [-6.283, -6.382, 23.723], [-4.701, -10.305, 23.71], [-6.524, 2.836, 23.753], [-4.461, -0.947, 23.542]]}}, {"contact_face": "(111)", "contact_strains_percent": [4.7, 2.6], "area_angstrom2": 87.4, "formula": "As27Cu39Ga74P30Sc26", "electron_barrier_eV": 0.84, "hole_barrier_eV": 0.97, "interface_energy_J_per_m2": 0.06, "rough_electron_barriers_at_the_semiconductors_upper_and_lower_faces_from_the_field_in_its_middle_eV": [0.9, 0.78], "k_mesh": [4, 2, 1], "largest_force_eV_per_angstrom": 0.068, "relaxation_settled": true, "thickest_mixed_layer_angstrom": 2.1, "contact_atoms": 85, "contact_atoms_over_3.6_angstrom_from_the_semiconductors": 52, "structure_from_the_learned_potential": {"lattice_angstrom": [[-7.861, 0.0, 0.0], [-3.93, -11.122, 0.0], [-1.171, 4.537, 42.246]], "species": ["Cu", "Cu", "Cu", "Cu", "Cu", "Ga", "Ga", "Ga", "Ga", "Ga", "Cu", "Cu", "P", "Ga", "Cu", "Cu", "Cu", "Sc", "Sc", "Sc", "Sc", "Ga", "Sc", "Sc", "Ga", "P", "P", "P", "Ga", "P", "As", "As", "Ga", "Ga", "As", "As", "Ga", "Ga", "P", "P", "P", "P", "Ga", "Ga", "Ga", "Ga", "Ga", "Ga", "Ga", "Ga", "As", "As", "As", "As", "Ga", "P", "Ga", "P", "Ga", "P", "Ga", "P", "As", "Ga", "As", "Ga", "As", "Ga", "As", "Ga", "Ga", "P", "Ga", "P", "Ga", "P", "Ga", "P", "As", "Ga", "As", "Ga", "As", "Ga", "As", "Ga", "Ga", "P", "Ga", "P", "Ga", "P", "Ga", "P", "As", "Ga", "As", "Ga", "As", "Ga", "As", "Ga", "Ga", "P", "Ga", "P", "Ga", "P", "Ga", "P", "As", "As", "As", "As", "Ga", "Ga", "Ga", "Ga", "Ga", "Ga", "Ga", "P", "Ga", "P", "P", "P", "Ga", "As", "As", "As", "Ga", "Sc", "Sc", "Sc", "Sc", "Sc", "Cu", "Cu", "Cu", "Cu", "P", "Ga", "Ga", "Ga", "Ga", "Ga", "Cu", "Cu", "Cu", "Cu", "Cu", "Sc", "Sc", "Sc", "Sc", "Sc", "Cu", "Cu", "Cu", "Cu", "Cu", "Ga", "Ga", "Ga", "Ga", "Ga", "Cu", "Cu", "Cu", "Cu", "Cu", "Sc", "Sc", "Sc", "Sc", "Sc", "Cu", "Cu", "Cu", "Cu", "Cu", "Ga", "Ga", "Ga", "Ga", "Ga", "Cu", "Cu", "Cu", "Cu", "Cu", "Sc", "Sc", "Sc", "Sc", "Sc"], "cartesian_positions_angstrom": [[-2.819, -0.244, -18.316], [-6.882, -6.656, -18.248], [-2.798, -4.881, -18.086], [-10.759, -8.767, -18.152], [-6.76, -2.382, -18.054], [-5.487, -8.77, -17.733], [-1.279, -2.677, -17.219], [-5.454, -0.016, -17.285], [-5.675, -4.632, -17.295], [-9.477, -6.901, -17.08], [-4.105, -6.544, -16.509], [-8.118, -5.012, -16.351], [-3.236, -1.472, -16.266], [-7.561, -0.783, -16.135], [-6.769, -10.197, -16.213], [-9.057, -9.106, -15.98], [-5.45, -2.336, -15.894], [-6.839, -7.538, -15.721], [-3.265, -4.019, -15.571], [-3.921, -9.129, -15.625], [-7.884, -2.853, -14.456], [-4.773, -6.19, -14.222], [-4.217, -0.173, -14.224], [-9.785, -6.778, -14.104], [-7.196, -5.533, -13.991], [-5.482, -3.714, -13.906], [-5.998, -9.688, -13.932], [-9.957, -9.52, -13.771], [-0.1, 0.044, -13.735], [-1.816, -4.298, -13.47], [-3.991, -6.924, -11.907], [-7.844, -6.93, -11.876], [-5.929, -8.47, -11.847], [-5.703, -2.768, -11.74], [-7.827, -1.442, -11.8], [-3.828, -1.275, -11.823], [-2.014, -2.866, -11.645], [-9.867, -8.381, -11.666], [-5.906, -4.17, -9.851], [-5.879, -9.734, -9.834], [-9.808, -9.754, -9.787], [-1.967, -4.201, -9.734], [-3.951, -5.51, -9.878], [-7.866, -5.526, -9.851], [-7.861, 0.052, -9.813], [-3.884, 0.033, -9.804], [-5.887, -2.839, -7.861], [-5.874, -8.395, -7.859], [-1.969, -2.835, -7.801], [-9.822, -8.372, -7.836], [-3.929, -6.946, -7.901], [-7.855, -1.406, -7.869], [-7.841, -6.964, -7.883], [-3.93, -1.396, -7.848], [-7.852, -5.525, -5.899], [-9.827, -9.732, -5.898], [-3.932, -5.523, -5.902], [-5.892, -9.737, -5.904], [-7.862, -11.074, -5.887], [-5.894, -4.178, -5.904], [-3.928, -11.077, -5.894], [-1.961, -4.191, -5.876], [-7.861, -6.951, -3.931], [-9.826, -8.391, -3.931], [-3.93, -6.951, -3.931], [-5.896, -8.391, -3.931], [-3.93, -1.39, -3.931], [-5.896, -2.83, -3.931], [-7.861, -1.39, -3.931], [-1.965, -2.83, -3.931], [-7.861, -5.512, -1.965], [-9.826, -9.732, -1.965], [-3.93, -5.512, -1.965], [-5.896, -9.732, -1.965], [-7.861, -11.073, -1.965], [-5.896, -4.171, -1.965], [-3.93, -11.073, -1.965], [-1.965, -4.171, -1.965], [-7.861, -6.951, 0.0], [-9.826, -8.391, 0.0], [-3.93, -6.951, 0.0], [-5.896, -8.391, 0.0], [-3.93, -1.39, 0.0], [-5.896, -2.83, 0.0], [-7.861, -1.39, 0.0], [-1.965, -2.83, 0.0], [-7.861, -5.512, 1.965], [-9.826, -9.732, 1.965], [-3.93, -5.512, 1.965], [-5.896, -9.732, 1.965], [-7.861, -11.073, 1.965], [-5.896, -4.171, 1.965], [-3.93, -11.073, 1.965], [-1.965, -4.171, 1.965], [-7.861, -6.951, 3.931], [-9.826, -8.391, 3.931], [-3.93, -6.951, 3.931], [-5.896, -8.391, 3.931], [-3.93, -1.39, 3.931], [-5.896, -2.83, 3.931], [-7.861, -1.39, 3.931], [-1.965, -2.83, 3.931], [-7.867, -5.544, 5.891], [-9.835, -9.709, 5.925], [-3.933, -5.52, 5.888], [-5.89, -9.729, 5.905], [-7.874, -11.068, 5.893], [-5.905, -4.194, 5.917], [-3.921, -11.061, 5.884], [-1.968, -4.199, 5.872], [-7.866, -7.002, 7.847], [-7.88, -1.412, 7.835], [-3.945, -1.393, 7.858], [-3.899, -6.892, 7.905], [-1.986, -2.808, 7.769], [-5.842, -8.357, 7.85], [-5.912, -2.822, 7.86], [-9.86, -8.452, 7.969], [-7.85, -5.477, 9.71], [-3.95, 0.117, 9.768], [-3.976, -5.402, 9.838], [-5.843, -9.752, 9.773], [-7.94, -0.179, 9.932], [-1.916, -4.082, 9.823], [-9.932, -9.84, 9.933], [-5.971, -3.98, 10.017], [-1.188, -2.33, 11.311], [-7.938, -7.102, 11.577], [-3.628, -1.201, 11.771], [-3.789, -6.894, 11.882], [-5.863, -8.51, 11.814], [-5.982, -5.453, 12.262], [-6.165, -1.927, 12.297], [-9.782, -8.85, 12.378], [-2.496, -4.534, 12.759], [-1.429, -0.082, 12.886], [-8.478, -2.781, 13.618], [-4.281, 0.044, 13.76], [-4.393, -8.731, 13.826], [-8.253, -6.566, 13.856], [-4.846, -3.63, 13.713], [-6.815, 0.117, 14.408], [-6.828, -8.959, 14.504], [-2.774, -2.009, 14.81], [-2.811, -6.764, 14.762], [-6.996, -4.529, 14.706], [-9.297, -8.891, 15.076], [-5.404, -1.937, 15.233], [-9.447, -4.514, 15.362], [-5.563, -6.872, 15.336], [-1.458, 0.234, 15.545], [-4.234, -4.47, 16.11], [-8.117, -2.173, 16.206], [-4.091, 0.13, 16.4], [-3.916, -8.812, 16.429], [-8.058, -6.754, 16.444], [-6.707, -0.051, 16.999], [-6.485, -8.875, 17.1], [-2.804, -6.464, 17.289], [-6.81, -4.399, 17.116], [-2.907, -2.283, 17.284], [-5.46, -2.237, 17.862], [-1.476, -0.027, 18.049], [-9.346, -8.884, 18.11], [-5.419, -6.648, 18.053], [-9.324, -4.393, 18.042], [-3.997, -4.371, 18.825], [-7.994, -2.232, 18.867], [-4.062, -0.166, 19.015], [-4.208, -8.887, 19.074], [-8.13, -6.609, 19.046], [-2.847, -6.68, 19.869], [-6.624, -4.448, 19.676], [-2.675, -2.239, 19.927], [-6.668, 0.014, 19.697], [-6.823, -8.923, 19.762], [-5.311, -2.223, 20.404], [-1.365, 0.113, 20.552], [-9.413, -8.909, 20.823], [-5.48, -6.722, 20.705], [-9.188, -4.528, 20.673], [-4.024, -4.477, 21.484], [-8.012, -2.222, 21.436], [-4.086, 0.009, 21.564], [-4.11, -8.863, 21.615], [-8.024, -6.76, 21.518], [-2.585, -6.897, 22.524], [-6.794, -4.608, 22.183], [-2.812, -2.33, 22.606], [-6.822, 0.073, 22.363], [-6.634, -8.776, 22.494], [-9.196, -9.13, 23.568], [-5.26, -6.582, 23.397], [-9.296, -4.483, 23.418], [-5.482, -2.208, 23.03], [-1.518, -0.042, 23.171]]}, "structure_relaxed_in_r2scan": {"lattice_angstrom": [[-7.861, 0.0, 0.0], [-3.93, -11.122, 0.0], [-1.196, 4.516, 42.245]], "species": ["Cu", "Cu", "Cu", "Cu", "Cu", "Ga", "Ga", "Ga", "Ga", "Ga", "Cu", "Cu", "P", "Ga", "Cu", "Cu", "Cu", "Sc", "Sc", "Sc", "Sc", "Ga", "Sc", "Sc", "Ga", "P", "P", "P", "Ga", "P", "As", "As", "Ga", "Ga", "As", "As", "Ga", "Ga", "P", "P", "P", "P", "Ga", "Ga", "Ga", "Ga", "Ga", "Ga", "Ga", "Ga", "As", "As", "As", "As", "Ga", "P", "Ga", "P", "Ga", "P", "Ga", "P", "As", "Ga", "As", "Ga", "As", "Ga", "As", "Ga", "Ga", "P", "Ga", "P", "Ga", "P", "Ga", "P", "As", "Ga", "As", "Ga", "As", "Ga", "As", "Ga", "Ga", "P", "Ga", "P", "Ga", "P", "Ga", "P", "As", "Ga", "As", "Ga", "As", "Ga", "As", "Ga", "Ga", "P", "Ga", "P", "Ga", "P", "Ga", "P", "As", "As", "As", "As", "Ga", "Ga", "Ga", "Ga", "Ga", "Ga", "Ga", "P", "Ga", "P", "P", "P", "Ga", "As", "As", "As", "Ga", "Sc", "Sc", "Sc", "Sc", "Sc", "Cu", "Cu", "Cu", "Cu", "P", "Ga", "Ga", "Ga", "Ga", "Ga", "Cu", "Cu", "Cu", "Cu", "Cu", "Sc", "Sc", "Sc", "Sc", "Sc", "Cu", "Cu", "Cu", "Cu", "Cu", "Ga", "Ga", "Ga", "Ga", "Ga", "Cu", "Cu", "Cu", "Cu", "Cu", "Sc", "Sc", "Sc", "Sc", "Sc", "Cu", "Cu", "Cu", "Cu", "Cu", "Ga", "Ga", "Ga", "Ga", "Ga", "Cu", "Cu", "Cu", "Cu", "Cu", "Sc", "Sc", "Sc", "Sc", "Sc"], "cartesian_positions_angstrom": [[-2.777, -0.245, -18.301], [-6.877, -6.65, -18.258], [-2.773, -4.873, -18.051], [-10.755, -8.743, -18.161], [-6.767, -2.4, -18.04], [-5.477, -8.772, -17.738], [-1.326, -2.668, -17.244], [-5.408, 0.036, -17.256], [-5.663, -4.63, -17.303], [-9.492, -6.922, -17.078], [-4.087, -6.533, -16.479], [-8.123, -5.061, -16.369], [-3.237, -1.445, -16.265], [-7.508, -0.79, -16.164], [-6.799, -10.153, -16.214], [-9.06, -9.072, -15.921], [-5.42, -2.295, -15.892], [-6.814, -7.525, -15.736], [-3.275, -4.0, -15.559], [-3.928, -9.161, -15.638], [-7.882, -2.924, -14.627], [-4.775, -6.191, -14.199], [-4.227, -0.159, -14.231], [-9.756, -6.766, -14.152], [-7.2, -5.552, -13.969], [-5.504, -3.721, -13.912], [-6.001, -9.702, -13.953], [-9.978, -9.513, -13.769], [-0.097, -0.003, -13.753], [-1.792, -4.277, -13.467], [-3.996, -6.938, -11.891], [-7.852, -6.948, -11.855], [-5.934, -8.48, -11.861], [-5.714, -2.776, -11.752], [-7.824, -1.439, -11.788], [-3.84, -1.278, -11.812], [-2.004, -2.843, -11.66], [-9.866, -8.379, -11.667], [-5.906, -4.169, -9.836], [-5.883, -9.731, -9.828], [-9.813, -9.755, -9.78], [-1.973, -4.193, -9.744], [-3.953, -5.51, -9.886], [-7.872, -5.522, -9.866], [-7.864, 0.053, -9.824], [-3.89, 0.045, -9.814], [-5.892, -2.841, -7.864], [-5.877, -8.39, -7.867], [-1.972, -2.84, -7.812], [-9.822, -8.375, -7.843], [-3.927, -6.942, -7.895], [-7.861, -1.406, -7.868], [-7.844, -6.955, -7.882], [-3.933, -1.397, -7.85], [-7.853, -5.524, -5.906], [-9.826, -9.732, -5.891], [-3.931, -5.521, -5.908], [-5.892, -9.732, -5.899], [-7.86, -11.075, -5.896], [-5.893, -4.176, -5.895], [-3.929, -11.079, -5.904], [-1.961, -4.186, -5.87], [-7.861, -6.951, -3.931], [-9.826, -8.391, -3.931], [-3.93, -6.951, -3.931], [-5.896, -8.391, -3.931], [-3.93, -1.39, -3.931], [-5.896, -2.83, -3.931], [-7.861, -1.39, -3.931], [-1.965, -2.83, -3.931], [-7.861, -5.512, -1.965], [-9.826, -9.732, -1.965], [-3.93, -5.512, -1.965], [-5.896, -9.732, -1.965], [-7.861, -11.073, -1.965], [-5.896, -4.171, -1.965], [-3.93, -11.073, -1.965], [-1.965, -4.171, -1.965], [-7.861, -6.951, 0.0], [-9.826, -8.391, 0.0], [-3.93, -6.951, 0.0], [-5.896, -8.391, 0.0], [-3.93, -1.39, 0.0], [-5.896, -2.83, 0.0], [-7.861, -1.39, 0.0], [-1.965, -2.83, 0.0], [-7.861, -5.512, 1.965], [-9.826, -9.732, 1.965], [-3.93, -5.512, 1.965], [-5.896, -9.732, 1.965], [-7.861, -11.073, 1.965], [-5.896, -4.171, 1.965], [-3.93, -11.073, 1.965], [-1.965, -4.171, 1.965], [-7.861, -6.951, 3.931], [-9.826, -8.391, 3.931], [-3.93, -6.951, 3.931], [-5.896, -8.391, 3.931], [-3.93, -1.39, 3.931], [-5.896, -2.83, 3.931], [-7.861, -1.39, 3.931], [-1.965, -2.83, 3.931], [-7.869, -5.532, 5.897], [-9.834, -9.701, 5.92], [-3.934, -5.505, 5.882], [-5.891, -9.721, 5.891], [-7.876, -11.061, 5.894], [-5.906, -4.179, 5.915], [-3.921, -11.059, 5.892], [-1.968, -4.187, 5.865], [-7.876, -6.974, 7.854], [-7.877, -1.395, 7.837], [-3.942, -1.38, 7.848], [-3.906, -6.875, 7.877], [-1.978, -2.8, 7.773], [-5.851, -8.338, 7.838], [-5.909, -2.813, 7.874], [-9.871, -8.431, 7.971], [-7.844, -5.45, 9.737], [-3.96, 0.164, 9.752], [-3.961, -5.39, 9.822], [-5.858, -9.722, 9.737], [-7.965, -0.153, 9.948], [-1.913, -4.054, 9.828], [-9.946, -9.814, 9.908], [-5.947, -3.972, 10.026], [-1.279, -2.282, 11.332], [-7.919, -7.089, 11.573], [-3.681, -1.152, 11.724], [-3.759, -6.896, 11.811], [-5.84, -8.521, 11.808], [-5.919, -5.489, 12.275], [-6.148, -2.017, 12.389], [-9.757, -8.86, 12.391], [-2.412, -4.67, 12.829], [-1.471, -0.097, 12.952], [-8.519, -2.755, 13.632], [-4.319, 0.084, 13.713], [-4.383, -8.717, 13.819], [-8.182, -6.625, 13.876], [-4.736, -3.706, 13.723], [-6.803, 0.086, 14.407], [-6.813, -9.001, 14.555], [-2.766, -2.021, 14.826], [-2.733, -6.798, 14.841], [-7.001, -4.47, 14.657], [-9.263, -8.917, 15.097], [-5.395, -2.022, 15.269], [-9.403, -4.508, 15.45], [-5.613, -6.875, 15.305], [-1.416, 0.257, 15.588], [-4.206, -4.522, 16.142], [-8.102, -2.178, 16.237], [-4.078, 0.093, 16.383], [-3.919, -8.788, 16.422], [-8.05, -6.745, 16.459], [-6.7, -0.033, 16.983], [-6.473, -8.878, 17.118], [-2.766, -6.488, 17.342], [-6.79, -4.394, 17.075], [-2.902, -2.316, 17.27], [-5.444, -2.244, 17.878], [-1.483, -0.046, 18.064], [-9.359, -8.885, 18.133], [-5.416, -6.645, 18.041], [-9.307, -4.389, 18.059], [-3.992, -4.368, 18.842], [-7.988, -2.226, 18.888], [-4.069, -0.182, 19.022], [-4.258, -8.861, 19.075], [-8.172, -6.633, 19.06], [-2.86, -6.677, 19.913], [-6.64, -4.461, 19.647], [-2.696, -2.242, 19.924], [-6.682, 0.034, 19.681], [-6.846, -8.932, 19.779], [-5.369, -2.221, 20.417], [-1.338, 0.115, 20.551], [-9.433, -8.913, 20.852], [-5.526, -6.729, 20.696], [-9.175, -4.515, 20.669], [-4.072, -4.47, 21.465], [-8.021, -2.215, 21.432], [-4.122, -0.003, 21.573], [-4.129, -8.858, 21.619], [-8.046, -6.747, 21.532], [-2.575, -6.917, 22.569], [-6.766, -4.599, 22.164], [-2.831, -2.335, 22.619], [-6.848, 0.065, 22.347], [-6.64, -8.755, 22.498], [-9.227, -9.139, 23.585], [-5.247, -6.6, 23.388], [-9.313, -4.498, 23.414], [-5.498, -2.19, 23.072], [-1.533, -0.047, 23.173]]}}], "notes_on_the_results": {"notes": ["in all of its cells the two crystals have mixed, so the interface isn't abrupt: the barrier there is that of the mixed layer found, and not of the contact's own crystal and face, and the interface energy includes the heat of that reaction, as far as this thin cell and short search let it go", "the search could add or remove atoms at the chemical potentials given, as if from a reservoir, and the interface energy includes what that gained; had the two crystals been their only source, with pure elements left over or the alloy's proportions shifted, the same cells would give 0.81 J/m², or less if those elements reacted in turn"]}, "run_times": ["structure search with the learned potential PET-MAD, 3 runs (190 to 255 atoms): 503 to 1,314 s each on 16 vCPUs (AMD EPYC, Intel Xeon).", "r²SCAN relaxation in our DFT code, 2 runs (196 to 255 atoms): 226 to 327 s each on 60 vCPUs (AMD EPYC, Intel Xeon).", "r²SCAN single point in our DFT code (255 atoms): 967 s on 60 vCPUs (AMD EPYC).", "r²SCAN single point in our DFT code (196 atoms): 106 s on 60 vCPUs (AMD EPYC)."]}